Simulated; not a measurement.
{"formula": "CuInZrTe2S", "space_group": "Cmcm", "property": "relaxed structure and formation energy", "method": {"name": "r²SCAN", "program": "dft", "known_error": "On compounds other than oxides and halides in our tests, it missed measured formation enthalpies by 0.06 eV per atom and volumes by 1.6% on average. Its competing phases and elements may have used any of our builds. Put on one zero, their energies agreed within 0.13 meV per atom in nine of ten, but about one magnetic run in fifty ended in another state."}, "notes": ["A learned potential took the relaxation's first steps, and DFT finished it. No distortion of lower symmetry was looked for, except any that an order of spins or orbitals brings, so the crystal may be unstable against one.", "The hull is built from a list of measured and predicted phases of these elements, in the same method. Most of those were relaxed by a learned potential and then loosely by DFT, which in a few left the potential's cell as it was.", "In our tests the cohesive energies of 22 transition metals missed by 0.4 eV per atom on average, and a compound carries its elements' errors in proportion.", "Our list of phases has no other structure of this formula, so none was compared.", "r²SCAN puts Cu's and Ag's filled d levels too high, so such a compound's gap is typically 0.6 to 1.1 eV too narrow, and can close."], "caution": "Some of these results are doubtful; see the notes after them.", "structure": {"cell": {"a": 3.958, "b": 15.061, "c": 10.078}, "sites": [["Cu", "4c", 0, 0.4739, 0.25], ["In", "4c", 0, 0.7184, 0.25], ["Zr", "4a", 0, 0, 0], ["Te", "8f", 0, 0.3625, 0.054], ["S", "4c", 0, 0.0551, 0.25]], "relaxed_in": "r²SCAN", "before_relaxation": {"source": "a calculated one from the Open Quantum Materials Database", "space_group": "Cmcm", "cell": {"a": 3.931, "b": 15.044, "c": 10.085}, "sites": [["Cu", "4c", 0, 0.4738, 0.25], ["In", "4c", 0, 0.7239, 0.25], ["Zr", "4a", 0, 0, 0], ["Te", "8f", 0, 0.36, 0.0542], ["S", "4c", 0, 0.0577, 0.25]]}}, "values": {"formation_energy_eV_per_atom": -0.788, "energy_above_hull_meV_per_atom": 96, "cohesive_energy_eV_per_atom": 4.03, "band_gap_eV": 0.07, "gap_is_direct": true, "least_direct_gap_eV": 0.07, "density_g_per_cm3": 6.16, "volume_Å3_per_atom": 25.03, "magnetic_order": "none", "formation_energy_with_spin_orbit_eV_per_atom": -0.781, "band_gap_with_spin_orbit_eV": 0.0, "states_at_fermi_level_with_spin_orbit_per_eV_per_atom": 0.006, "dimensions_of_bonding": 3, "is_polar": false, "nearest_neighbours_Å": {"Cu–S": 2.33, "Cu–Te": 2.59, "Zr–S": 2.65, "In–S": 3.16}, "neighbours": {"Cu": "2 S at 2.33 Å (117° apart), 2 Te at 2.59 Å and 4 Zr at 3.23 Å [CuS₂Te₂ tetrahedron, angles 99 to 117°]", "In": "2 S at 3.16 Å and 6 Te (2 at 3.30 and 4 at 3.54 Å)", "Zr": "2 S at 2.65 Å, 4 Te at 2.92 Å and 4 Cu at 3.23 Å [ZrS₂Te₄ octahedron, angles 85 to 95°]", "Te": "1 Cu at 2.59 Å, 2 Zr at 2.92 Å and 3 In (1 at 3.30 and 2 at 3.54 Å)", "S": "2 Cu at 2.33 Å (117° apart), 2 Zr at 2.65 Å and 2 In at 3.16 Å"}, "shortest_distances_of_other_pairs_Å": {"Cu–In": 3.68, "Cu–Cu": 3.96, "In–In": 3.96, "Zr–Zr": 3.96}, "lowest_mixture_of_other_formulas": [{"formula": "Zr2S3", "space_group": "C2/m", "share_of_atoms": 0.278, "formation_energy_eV_per_atom": -1.866, "structure_is_by_analogy": true}, {"formula": "InTe", "space_group": "P6_3/mmc", "share_of_atoms": 0.222, "formation_energy_eV_per_atom": -0.48, "structure_is_by_analogy": true}, {"formula": "CuInTe2", "space_group": "I-42d", "share_of_atoms": 0.222, "formation_energy_eV_per_atom": -0.366, "structure_is_from": "the Materials Project"}, {"formula": "ZrTe2", "space_group": "P-3m1", "share_of_atoms": 0.167, "formation_energy_eV_per_atom": -1.065, "structure_is_from": "the Materials Project"}, {"formula": "Cu", "share_of_atoms": 0.111}], "energy_above_that_mixture_meV_per_atom": 96}, "notes_on_the_results": {"notes": ["The values with spin–orbit coupling rest on a further run, with no atom moved. All the others leave it out. The states at the Fermi level that it has with the coupling are averaged over about 0.1 eV, and the mesh of k-points doesn't resolve so few.", "With a gap as narrow as this crystal's, r²SCAN can put the wrong valley lowest, as it does in Ge.", "Through its 2 Te and 2 S, Cu shares edges with 3 In and 4 Zr, and corners with 2 Cu (Cu–S–Cu 117°) and 4 In. Through its 6 Te and 2 S, In shares faces with 2 In, edges with 3 Cu, 4 In and 6 Zr, and corners with 4 Cu and 4 Zr. Through its 4 Te and 2 S, Zr shares edges with 4 Cu, 6 In and 2 Zr, and corners with 4 In and 2 Zr (Zr–S–Zr 144°).", "The formation energy is relative to fcc Cu, tetragonal In, ω-Zr (lower in r²SCAN than its usual form), trigonal Te and orthorhombic S₈.", "No lower state came from starting with parallel spins.", "The band gap is direct, at Γ.", "With spin–orbit coupling any gap is at most 0.05 eV."]}, "run_times": {"relaxation_and_ground_state": ["The learned potential PET-MAD, first guess at the structure, which DFT may not use (12 atoms): 10 s on 4 vCPUs (AMD EPYC).", "r²SCAN single point, 5 runs (12 atoms): from 12 s (120 k-points, light settings) to 18 s (120 k-points, spin-polarised, light settings) on 4 vCPUs (AMD EPYC), summing to 82 s.", "r²SCAN relaxation, 2 runs (12 atoms): 19 s (120 k-points, 8 steps) and 20 s (320 k-points, 4 steps) on 16 vCPUs (AMD EPYC).", "r²SCAN single point with band energies (12 atoms, 144 k-points, bands at 160 k-points): 21 s on 16 vCPUs (AMD EPYC).", "r²SCAN single point with band energies, 2 runs (12 atoms, 144 k-points): 13 s (bands at 4 k-points) and 15 s (bands at 14 k-points) on 4 vCPUs (AMD EPYC).", "r²SCAN+SOC single point with band energies (12 atoms, 120 k-points, bands at 10 k-points): 18 s on 16 vCPUs (AMD EPYC).", "r²SCAN+SOC single point with density of states (12 atoms, 81 k-points, 648-point k-mesh for the density of states): 3.4 min on 16 vCPUs (AMD EPYC).", "Together these used 83 vCPU-minutes."]}}